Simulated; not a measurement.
{"formula": "Ag2Au3Zn4", "space_group": "C2/m", "property": "orbital make-up of the electronic states", "method": {"name": "r²SCAN, with Löwdin's projections of the states", "program": "our DFT code", "known_error": "In our tests on 61 crystals, our DFT code and VASP agreed within 0.05 eV on a centre and 1 point on a share nine times in ten, but another choice of orbitals often changes a share by 10 to 60% of itself, and typically moves a centre by 0.1 eV, or by 0.3 for an early metal's d and 0.7 for a metal's p."}, "notes": ["Our DFT code projects the states on free atoms' orbitals, made orthogonal by Löwdin's method, and our own script averages over energy, so counts and shares are approximate.", "A shell's centre is the mean energy of the middle 80% of its filled states, over all its element's atoms, and its marks are the means around their 10% and 90% points. Its count includes its share of the bonds, so a formally empty shell has one too.", "In our tests against measurement (in arXiv:1505.05245 and arXiv:2007.11150), r²SCAN put the d states of Zn and Cd 1.6 to 3.2 eV too high.", "Energies are from the Fermi level, and states are counted down to −12 eV, or −17 for Zn 3d. A shell may have gaps between its marks, so its centre is a mean and needn't be a level. Weight in a distant band can pull a mark far out, and the centre too.", "Densities of states are of both spins, and are converged to about 5%, except beside narrow peaks and in dips. Those at the Fermi level are averaged over about 0.1 eV, so beside a steep edge they take in its tail.", "These states are calculated without spin–orbit coupling, which would split Au 5d."], "caution": "Some of these results are doubtful; see the notes after them.", "values": {"filled_shells": {"Ag 4d": {"electrons_per_atom": 9.9, "centre_eV": -5.24, "lower_mark_eV": -6.8, "upper_mark_eV": -3.9}, "Au 5d": {"electrons_per_atom": 9.8, "centre_eV": -4.97, "lower_mark_eV": -6.9, "upper_mark_eV": -3.6}, "Zn 3d": {"electrons_per_atom": 10.0, "centre_eV": -7.82, "lower_mark_eV": -8.2, "upper_mark_eV": -6.8}}, "states_at_the_fermi_level_per_eV_per_atom": 0.25, "mean_states_per_eV_per_atom_in_ranges_from_the_fermi_level": {"−1.5 to 0 eV": 0.27, "−0.3 to 0 eV": 0.26, "0 to 0.3 eV": 0.23, "0 to 1.5 eV": 0.2}, "shares_at_the_fermi_level_percent": {"Au 5d": 8, "Ag 4d": 3, "Zn 3d": 1, "the rest": 88}, "states_at_the_fermi_level_per_eV_per_atom_of_its_element": {"Ag 4d": 0.036, "Au 5d": 0.061, "Zn 3d": 0.005}}, "structure": {"cell": {"a": 7.642, "b": 4.474, "c": 8.335, "beta": 88.74}, "sites": [["Ag", "4i", 0.3322, 0, 0.7722], ["Au", "2a", 0, 0, 0], ["Au", "4i", 0.3327, 0, 0.4151], ["Zn", "4i", -0.0005, 0, 0.3347], ["Zn", "4i", 0.3338, 0, 0.0979]], "relaxed_in": "r²SCAN", "starting_structure": "a calculated one from the Alexandria database"}, "ground_state": {"method": "r²SCAN", "program": "our DFT code", "energy_above_hull_meV_per_atom": 15, "magnetic_order": "none"}, "notes_on_the_results": {"notes": ["Within 1.5 eV of the Fermi level the density of states, per eV and atom and averaged over about 0.1 eV, is highest (0.29) at −1.05 eV. Within 1.5 eV of the Fermi level it is lowest (0.18) at the upper end of that range.", "The rest of the states lies in shells that aren't named, such as most elements' outer s, or in no orbital, as between the atoms. At the Fermi level it is so large that the named shells are a poor description. Most metals' empty p shells aren't projected on, so their neighbours' counts and shares take in part of that weight."]}, "run_times": {"this_property": ["Our DFT code, r²SCAN single point with density of states (9 atoms, 405 k-points, 2,312-point k-mesh for the density of states): 43 s on 16 vCPUs (AMD EPYC)."]}}